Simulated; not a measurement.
{"formula": "AgCoIO6", "space_group": "C2", "property": "orbital make-up of the electronic states", "method": {"name": "r²SCAN, with Löwdin's projections of the states", "program": "our DFT code", "known_error": "In our tests on 61 crystals, our DFT code and VASP agreed within 0.05 eV on a centre and 1 point on a share nine times in ten, but another choice of orbitals often changes a share by 10 to 60% of itself, and typically moves a centre by 0.1 eV, or by 0.3 for an early metal's d and 0.7 for a metal's p."}, "notes": ["Our DFT code projects the states on free atoms' orbitals, made orthogonal by Löwdin's method, and our own script averages over energy, so counts and shares are approximate.", "A shell's centre is the mean energy of the middle 80% of its filled states, over all its element's atoms, and its marks are the means around their 10% and 90% points. Its count includes its share of the bonds, so a formally empty shell has one too.", "What a shell has below the lowest energy that is counted, as in the 2s bands of N, O and F, is left out, so its count can be short.", "Energies are from the valence-band top, and states are counted down to −12 eV. A shell may have gaps between its marks, so its centre is a mean and needn't be a level. Weight in a distant band can pull a mark far out, and the centre too.", "The shares of the highest filled and the lowest empty state are means over any states that are degenerate with them. Those within 0.3 eV can differ, since a flatter band nearby can outweigh that state.", "The rest of the states lies in shells that aren't named, such as most elements' outer s, or in no orbital, as between the atoms. Most metals' empty p shells aren't projected on, so their neighbours' counts and shares take in part of that weight.", "These states are calculated without spin–orbit coupling, which would split I 5p.", "The remaining notes are on the crystal's structure and ground state.", "r²SCAN can choose the wrong magnetic order, or give one to a crystal that really has none."], "caution": "The crystal's structure or ground state is in some doubt; see the notes after the results.", "values": {"filled_shells": {"Ag 4d": {"electrons_per_atom": 9.5, "centre_eV": -2.54, "lower_mark_eV": -4.7, "upper_mark_eV": -0.9}, "Co 3d": {"electrons_per_atom": 7.1, "centre_eV": -1.92, "lower_mark_eV": -5.2, "upper_mark_eV": -0.3}, "I 5p": {"electrons_per_atom": 1.5, "centre_eV": -7.21, "lower_mark_eV": -7.7, "upper_mark_eV": -4.0}, "O 2p": {"electrons_per_atom": 4.9, "centre_eV": -3.74, "lower_mark_eV": -7.0, "upper_mark_eV": -1.1}}, "shares_within_0.3_eV_of_the_valence_band_top_percent": {"Co 3d": 48, "O 2p": 38, "Ag 4d": 12, "I 5p": 1, "the rest": 2}, "shares_within_0.3_eV_of_the_conduction_band_bottom_percent": {"O 2p": 36, "Ag 4d": 35, "Co 3d": 23, "I 5p": 1, "the rest": 4}, "shares_of_the_highest_filled_state_percent": {"Co 3d": 47, "O 2p": 40, "Ag 4d": 11, "I 5p": 1, "the rest": 2}, "shares_of_the_lowest_empty_state_percent": {"Ag 4d": 38, "O 2p": 31, "Co 3d": 24, "I 5p": 2, "the rest": 5}}, "structure": {"cell": {"a": 5.035, "b": 8.551, "c": 4.919, "beta": 95.67}, "sites": [["Ag", "2a", 0, 0, 0], ["Co", "2b", 0, 0.3348, 0.5], ["I", "2b", 0, 0.6667, 0.5], ["O", "4c", 0.1099, 0.5001, 0.2872], ["O", "4c", 0.167, 0.189, 0.2813], ["O", "4c", 0.1712, 0.8163, 0.2853]], "relaxed_in": "r²SCAN", "starting_structure": "a calculated one from the Alexandria database"}, "ground_state": {"method": "r²SCAN", "program": "our DFT code", "energy_above_hull_meV_per_atom": 9, "magnetic_order": "antiferromagnetic"}, "notes_on_the_results": {"notes": ["The remaining notes are on the crystal's structure and ground state.", "The crystal's relaxation began in space group P312 with 9 atoms in the primitive cell, and didn't keep that symmetry.", "The ground state's band edges weren't searched for again with spin–orbit coupling, so its gap with that may be too wide.", "Without a U, the gap in r²SCAN of a compound with moments on an open d shell can be several times too narrow."]}, "run_times": {"this_property": ["Our DFT code, r²SCAN single point with density of states (36 atoms, 72 k-points, 504-point k-mesh for the density of states, spin-polarised): 12 min on 16 vCPUs (Intel Xeon)."]}}